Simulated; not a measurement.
{"material": "amorphous SiO₂/largely crystalline HfO₂ with an oxide layer of Pr", "family": "dipole layers between amorphous silica and largely crystalline hafnia", "design": {"dopant": "Pr", "codopant": null, "share": 50}, "added_cations_1e14_per_cm2": {"Pr": 7.26}, "method": "Learned potentials made this structure. NEP89 quenched the two films, and PET-MAD relaxed them, and then, with every mass set to 25 u, melted the middle of the stack at 5000 K, held it at 3200 K for 4.5 ps, cooled it to 1400 K in 9 ps and then to 100 K, and relaxed it. r²SCAN in our DFT code at 500 eV (PAW, Γ point, dipole correction) then relaxed it for up to 12 steps, towards 0.12 eV/Å. Atoms tagged 0 stayed where the potentials put them, and those tagged 2 moved as one body. The undoped stacks' and crystalline oxides' values were calculated beforehand in our DFT code, with the same PAW files. A threshold shift is the vacuum step of a blank, which is the same stack with a layer of HfO₂, less this stack's. The learned potential is poor for open 4f shells, so it melted La in place of Pr, and only the DFT relaxation tells the two apart. There Pr is trivalent, with its 4f electrons held in the core, so their levels are left out of the gap.", "check_against_measurements": "This method missed its check: for six elements, differences between mean shifts were 0.32 V off, where 0.25 was allowed and predicting no change gives 0.44. That supports a large change's direction, and not its size. The other quantities are unchecked. No measured shift was compared for Pr.", "limits": "There is no silicon channel, gate metal or fixed charge, and the layer was put at the interface by hand. The potentials have no explicit long-range electrostatics. PET-MAD's energies favour large dipoles more than r²SCAN's do, so it probably exaggerates differences between layers. The slab's free faces can set its gap. The melt's height is fixed by an assumed volume for each oxide, which the added thickness mostly repeats.", "note": "This is one small glass. Its step scatters from glass to glass by 0.6 to 1.2 V, depending on the layer, so only the mean of many is a prediction. A state's shares are as our DFT code divides it among the atoms, and another division would give other shares.", "caution": "Some of these results are doubtful; see the notes after them.", "zero_of_the_shifts": "The blank only adds HfO₂ to HfO₂, which should shift nothing, yet its vacuum step lies 0.26 ± 0.05 V from that of the stack with no layer, for an unknown cause. So the zero of these shifts is unsure by about that much, and those from the blank were mostly more negative than the measured ones.", "threshold_shift_of_all_cells_V": {"mean": -0.682, "standard_error": 0.071, "cells": 128, "mean_from_the_stack_with_no_layer": -0.417}, "r2SCAN": {"vacuum_step_hafnia_less_silica_eV": -0.149, "slab_gap_eV": 3.815, "highest_filled_state_shares": {"O": 0.96, "Si": 0.0, "Hf": 0.03, "Pr": 0.01}, "lowest_empty_state_shares": {"O": 0.57, "Si": 0.09, "Hf": 0.11, "Pr": 0.23}, "threshold_shift_V": -0.878, "largest_force_left_eV_per_angstrom": 0.175, "dopants": {"Pr": {"effective_coordination_number": 4.94, "oxygen_bond_angstrom": 2.391, "share_of_its_oxygens_on_Si": 0.51, "share_of_its_oxygens_on_Hf": 0.54}}, "Si_O_Si_bridges": 40, "oxygens_on_one_Si": 16, "O_O_bonds": 0}, "structure_from_the_learned_potentials": {"cell_angstrom": [10.5, 10.5, 29.0], "elements": "O Si O Si O O O O O O Si O Si O O O O Si O Si O O O Si O O Si O O O O Si Si Si O O Si O Si O O O O O O O Si Si Si O Si O Si Si O Si O O O O Si O Si Si O O O O O O Si O O Hf O O O O O O O Hf O O Hf O O Hf Hf Hf Hf O O O O O Hf O O O O O Hf O Hf Hf Hf O Hf O Hf Hf O O O Hf O Hf Hf O O O O Hf O O O O O O Hf O O Hf O O Hf O O Hf Hf O O O O O Pr O Pr O O O Pr Pr O Pr O O O Pr O Pr O Pr", "tags": "10001100010110110101101110011001111100011100111000100111100001000000010011211212221112221112221121211221212112211211211221221222211222112112221111111111111111111111", "positions_angstrom": [[1.557, 3.416, 9.835], [8.499, 0.38, 6.224], [6.005, 5.307, 7.817], [9.253, 5.872, 6.759], [9.611, 9.672, 12.424], [6.828, 3.876, 9.853], [2.183, 1.842, 8.005], [8.112, 10.235, 7.667], [0.698, 2.908, 6.085], [6.199, 8.862, 8.768], [9.8, 2.844, 6.932], [9.057, 5.292, 10.315], [1.074, 1.993, 9.16], [5.594, 0.103, 7.198], [2.472, 5.699, 10.565], [5.895, 0.951, 14.999], [1.512, 9.627, 7.674], [6.006, 7.942, 10.038], [10.091, 1.973, 8.268], [8.729, 6.74, 9.636], [4.011, 5.178, 13.726], [7.318, 10.379, 5.212], [6.864, 0.819, 9.631], [2.927, 4.126, 10.34], [5.946, 8.732, 11.412], [7.854, 5.862, 5.927], [1.434, 7.113, 5.91], [1.314, 9.922, 13.931], [2.611, 8.334, 9.69], [1.994, 0.681, 5.645], [9.397, 4.352, 7.298], [9.418, 8.02, 12.181], [10.281, 10.39, 13.785], [10.095, 2.696, 14.235], [10.217, 1.434, 13.179], [4.716, 6.907, 10.034], [5.011, 2.874, 6.009], [5.503, 6.865, 5.709], [4.252, 7.87, 5.717], [7.154, 6.809, 9.96], [3.192, 3.582, 11.868], [0.899, 0.881, 10.291], [9.069, 6.907, 8.023], [4.816, 9.271, 5.001], [9.382, 7.965, 10.502], [4.24, 4.0, 9.422], [4.15, 3.648, 13.22], [2.5, 8.381, 8.065], [2.096, 2.129, 6.401], [8.59, 2.023, 6.202], [3.246, 7.13, 10.644], [5.71, 4.23, 5.428], [5.738, 3.947, 8.693], [7.932, 4.276, 11.011], [7.255, 4.911, 12.389], [4.892, 1.486, 13.906], [8.559, 2.565, 14.869], [1.685, 7.072, 7.53], [0.053, 6.23, 5.791], [9.991, 10.393, 5.918], [1.025, 9.971, 6.144], [5.557, 2.794, 12.985], [6.66, 10.376, 8.38], [6.28, 5.552, 6.216], [3.852, 8.416, 7.184], [5.303, 1.534, 5.127], [3.381, 3.003, 5.975], [5.571, 2.79, 7.554], [1.128, 8.597, 5.315], [0.752, 2.499, 15.316], [5.718, 0.02, 5.575], [2.946, 6.941, 5.224], [10.092, 4.188, 13.626], [7.611, 4.25, 14.349], [6.477, 9.22, 22.179], [6.879, 9.017, 17.47], [1.242, 4.919, 20.382], [6.475, 3.974, 22.18], [2.674, 3.878, 17.511], [8.228, 3.648, 23.991], [8.227, 8.899, 23.992], [4.725, 5.088, 22.474], [10.049, 9.357, 18.907], [2.927, 9.217, 18.715], [9.915, 0.906, 19.671], [9.976, 9.222, 22.176], [1.234, 1.205, 23.939], [8.226, 10.336, 22.466], [1.13, 2.544, 17.275], [2.984, 0.631, 19.525], [6.54, 9.558, 19.432], [9.979, 1.247, 21.985], [4.728, 1.205, 23.938], [2.974, 3.975, 22.181], [6.574, 0.902, 18.419], [7.804, 7.863, 19.859], [4.728, 10.335, 22.467], [4.838, 0.005, 20.315], [1.224, 3.645, 23.999], [10.114, 4.045, 17.504], [6.424, 6.04, 17.829], [6.476, 6.498, 21.989], [2.976, 7.751, 23.57], [8.728, 2.598, 19.701], [2.976, 2.498, 23.566], [9.911, 7.725, 20.02], [9.977, 2.501, 23.567], [8.126, 5.099, 20.338], [9.944, 4.219, 19.539], [1.222, 8.898, 23.993], [1.226, 5.086, 22.473], [2.956, 4.277, 19.484], [8.151, 10.476, 20.382], [2.979, 1.252, 21.979], [10.068, 6.239, 18.699], [10.173, 5.908, 16.622], [4.722, 3.646, 23.994], [6.476, 6.323, 19.843], [3.13, 7.662, 19.859], [9.98, 3.97, 22.18], [8.219, 1.208, 23.936], [1.229, 0.207, 20.4], [1.232, 6.458, 23.943], [1.225, 10.338, 22.465], [5.21, 7.911, 19.888], [2.981, 6.501, 21.986], [2.975, 9.226, 22.184], [9.976, 6.497, 21.989], [8.228, 6.457, 23.944], [2.237, 0.922, 17.633], [7.324, 7.305, 16.572], [6.475, 1.248, 21.98], [4.728, 8.895, 23.992], [6.477, 7.749, 23.571], [0.862, 2.637, 19.364], [6.032, 4.204, 15.416], [9.977, 7.754, 23.568], [3.9, 2.493, 19.542], [9.36, 7.743, 16.604], [6.474, 2.5, 23.564], [8.228, 5.087, 22.471], [4.727, 6.455, 23.948], [1.338, 6.113, 15.59], [8.436, 5.596, 15.569], [8.119, 7.554, 12.955], [4.871, 4.942, 20.31], [4.327, 5.364, 16.329], [3.236, 6.151, 18.595], [7.649, 0.714, 16.405], [5.834, 7.194, 15.281], [3.208, 7.681, 12.146], [0.301, 7.357, 12.621], [5.898, 7.112, 12.99], [8.89, 0.878, 10.659], [3.632, 2.553, 14.34], [6.301, 2.495, 19.965], [9.504, 10.202, 15.159], [10.01, 1.07, 17.603], [8.663, 2.906, 11.379], [0.687, 9.578, 16.968], [1.278, 7.835, 20.476], [1.451, 5.662, 13.335], [4.231, 0.367, 12.956], [2.481, 10.02, 12.01]]}, "structure_after_r2SCAN": {"cell_angstrom": [10.5, 10.5, 29.0], "elements": "O Si O Si O O O O O O Si O Si O O O O Si O Si O O O Si O O Si O O O O Si Si Si O O Si O Si O O O O O O O Si Si Si O Si O Si Si O Si O O O O Si O Si Si O O O O O O Si O O Hf O O O O O O O Hf O O Hf O O Hf Hf Hf Hf O O O O O Hf O O O O O Hf O Hf Hf Hf O Hf O Hf Hf O O O Hf O Hf Hf O O O O Hf O O O O O O Hf O O Hf O O Hf O O Hf Hf O O O O O Pr O Pr O O O Pr Pr O Pr O O O Pr O Pr O Pr", "tags": "10001100010110110101101110011001111100011100111000100111100001000000010011211212221112221112221121211221212112211211211221221222211222112112221111111111111111111111", "positions_angstrom": [[1.553, 3.362, 9.843], [8.499, 0.38, 6.224], [6.005, 5.307, 7.817], [9.253, 5.872, 6.759], [9.683, 9.662, 12.308], [6.885, 3.854, 9.786], [2.183, 1.842, 8.005], [8.112, 10.235, 7.667], [0.698, 2.908, 6.085], [6.276, 8.82, 8.681], [9.8, 2.844, 6.932], [9.137, 5.235, 10.21], [1.068, 1.954, 9.156], [5.594, 0.103, 7.198], [2.477, 5.714, 10.35], [6.1, 0.756, 14.303], [1.512, 9.627, 7.674], [6.064, 7.912, 9.949], [10.091, 1.973, 8.268], [8.778, 6.7, 9.62], [4.394, 5.157, 13.575], [7.318, 10.379, 5.212], [6.85, 0.786, 9.645], [2.905, 4.125, 10.297], [6.023, 8.68, 11.33], [7.854, 5.862, 5.927], [1.434, 7.113, 5.91], [1.288, 9.906, 13.969], [2.646, 8.336, 9.68], [1.994, 0.681, 5.645], [9.397, 4.352, 7.298], [9.646, 7.983, 12.083], [10.295, 10.431, 13.664], [10.453, 2.771, 13.964], [10.399, 1.433, 12.984], [4.769, 6.892, 9.854], [5.011, 2.874, 6.009], [5.503, 6.865, 5.709], [4.252, 7.87, 5.717], [7.208, 6.768, 9.972], [3.115, 3.77, 11.881], [0.904, 0.771, 10.213], [9.069, 6.907, 8.023], [4.816, 9.271, 5.001], [9.464, 7.937, 10.426], [4.257, 3.967, 9.442], [4.321, 3.627, 13.039], [2.5, 8.381, 8.065], [2.096, 2.129, 6.401], [8.59, 2.023, 6.202], [3.334, 7.08, 10.53], [5.71, 4.23, 5.428], [5.738, 3.947, 8.693], [8.041, 4.192, 10.9], [7.415, 4.84, 12.28], [4.951, 1.387, 13.416], [8.976, 2.69, 14.717], [1.685, 7.072, 7.53], [0.053, 6.23, 5.791], [9.991, 10.393, 5.918], [1.025, 9.971, 6.144], [5.496, 2.677, 12.417], [6.66, 10.376, 8.38], [6.28, 5.552, 6.216], [3.852, 8.416, 7.184], [5.303, 1.534, 5.127], [3.381, 3.003, 5.975], [5.571, 2.79, 7.554], [1.128, 8.597, 5.315], [1.218, 2.644, 14.916], [5.718, 0.02, 5.575], [2.946, 6.941, 5.224], [10.38, 4.249, 13.304], [8.14, 4.433, 14.221], [7.093, 9.36, 21.79], [7.339, 9.226, 17.065], [1.86, 5.049, 20.01], [7.091, 4.113, 21.791], [3.252, 4.004, 17.144], [8.844, 3.787, 23.602], [8.843, 9.038, 23.602], [5.341, 5.228, 22.084], [10.636, 9.526, 18.581], [3.567, 9.329, 18.298], [10.513, 1.05, 19.28], [10.592, 9.361, 21.786], [1.85, 1.345, 23.549], [8.842, 10.476, 22.076], [1.693, 2.682, 16.887], [3.581, 0.741, 19.082], [7.109, 9.728, 19.065], [10.595, 1.387, 21.595], [5.344, 1.345, 23.549], [3.59, 4.114, 21.792], [7.047, 1.085, 18.08], [8.398, 8.017, 19.423], [5.344, 10.475, 22.077], [5.414, 0.122, 19.949], [1.84, 3.785, 23.609], [10.695, 4.201, 17.175], [6.968, 6.247, 17.448], [7.092, 6.637, 21.6], [3.592, 7.891, 23.181], [9.322, 2.745, 19.345], [3.592, 2.638, 23.176], [10.523, 7.925, 19.71], [10.593, 2.641, 23.177], [8.702, 5.228, 19.948], [10.546, 4.35, 19.203], [1.838, 9.038, 23.603], [1.842, 5.226, 22.084], [3.557, 4.364, 19.13], [8.737, 10.626, 19.993], [3.595, 1.391, 21.589], [10.68, 6.405, 18.427], [10.718, 6.097, 16.413], [5.338, 3.785, 23.605], [7.088, 6.485, 19.465], [3.736, 7.805, 19.474], [10.596, 4.11, 21.79], [8.835, 1.348, 23.546], [1.852, 0.366, 20.003], [1.848, 6.598, 23.553], [1.841, 10.477, 22.076], [5.804, 8.05, 19.557], [3.597, 6.641, 21.597], [3.591, 9.366, 21.794], [10.592, 6.637, 21.599], [8.844, 6.597, 23.555], [2.783, 1.043, 17.21], [7.85, 7.523, 16.202], [7.091, 1.388, 21.59], [5.344, 9.035, 23.602], [7.093, 7.889, 23.181], [1.473, 2.784, 18.979], [6.568, 4.105, 15.246], [10.593, 7.893, 23.178], [4.514, 2.602, 19.111], [9.906, 7.925, 16.313], [7.09, 2.64, 23.174], [8.844, 5.227, 22.082], [5.343, 6.594, 23.559], [1.847, 6.259, 15.329], [8.951, 5.751, 15.427], [8.45, 7.364, 12.907], [5.517, 5.019, 19.91], [4.889, 5.487, 16.105], [3.864, 6.254, 18.247], [7.671, 0.971, 15.933], [6.283, 7.218, 14.984], [3.375, 7.526, 12.058], [0.661, 7.549, 12.365], [6.139, 6.931, 12.77], [8.937, 0.785, 10.574], [3.937, 2.527, 14.185], [6.911, 2.703, 19.646], [9.43, 10.285, 14.971], [10.586, 1.267, 17.226], [8.785, 2.834, 11.241], [1.061, 9.797, 16.53], [1.9, 8.01, 20.129], [1.78, 5.732, 13.156], [4.026, 0.378, 12.573], [2.28, 9.777, 11.895]]}, "notes_on_the_results": {"known_limit": "Where our DFT code holds a lanthanide's 4f shell in the core, it uses pslibrary's PAW files with an added f projector. That projector was set by agreement with VASP, so a repeat in VASP isn't wholly independent. "}, "run_times": ["melt and quench of 2 cells with the learned potential PET-MAD, 64 runs (164 atoms): 1,977 to 4,476 s each on 4 vCPUs (AMD EPYC, Intel Xeon).", "r²SCAN relaxation in our DFT code, 128 runs (164 atoms): 141 to 1,120 s each on 16 vCPUs (AMD EPYC, Intel Xeon).", "HSE06 single point in our DFT code, 4 runs (164 atoms): 504 to 854 s each on 16 vCPUs (AMD EPYC, Intel Xeon)."]}